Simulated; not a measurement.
{"formula": "FeS2", "space_group": "Pa-3", "property": "sound speeds, the Debye temperature, and rough estimates of the thermal conductivity", "method": {"name": "Christoffel's equation for sound, starting from the crystal as relaxed in optB86b-vdW", "program": "VASP 6.6.1", "run_in": "optB86b-vdW", "by_quantity": ["Debye temperature, longitudinal speed of sound, transverse speed of sound: optB86b-vdW, from the elastic constants"], "in_general": "The elastic constants, from strained cells in the ground state's own method, give the speeds and the Debye temperature. Cahill's model gives the conductivity of a glass, and Slack's formula a rough one for the crystal, with no scattering calculated and the anharmonicity guessed from Poisson's ratio. In our test on 51 measured crystals, with r²SCAN's elastic constants, Slack's was typically off by a factor of 2.6, either way. The ground state's own program gives the stresses. Our own scripts fit the elastic constants to them, and apply the published formulas."}, "structure": {"cell": {"a": 5.384}, "sites": [["Fe", "4a", 0, 0, 0], ["S", "8c", 0.382, 0.382, 0.382]], "relaxed_in": "optB86b-vdW", "starting_structure": "a measured one from the Crystallography Open Database"}, "values": {"longitudinal_sound_speed_of_a_polycrystal_in_km/s": 8.32, "shear_sound_speed_of_a_polycrystal_in_km/s": 5.26, "Debye_mean_of_the_sound_speeds_in_km/s": 5.75, "highest_sound_speed_in_any_direction_in_km/s": 9.04, "lowest_sound_speed_in_any_direction_in_km/s": 4.77, "acoustic_impedance_of_a_polycrystal_in_MRayl": 42.5, "Debye_temperature_from_the_elastic_constants_in_K": 728, "least_lattice_thermal_conductivity_at_300_K_by_Cahill's_model_in_W/(m_K)": 1.41, "lattice_thermal_conductivity_at_300_K_by_Slack's_formula_in_W/(m_K)": 56.7}, "notes_on_the_results": {"notes": ["Sound, from the elastic constants by VASP's optB86b-vdW: in a polycrystal 8.32 km/s lengthwise and 5.26 in shear, from a bulk modulus of 165 GPa, a shear modulus of 141 GPa and a density of 5.11 g/cm³. Its acoustic impedance is 42.5 MRayl.", "The three waves' speeds in km/s are 9.04, 4.77 and 4.77 along a. Over all directions they range from 4.77 to 9.04.", "Debye temperature: 728 K, from a mean speed of 5.75 km/s, which is over the single crystal's directions and weights the slowest waves most.", "Cahill's model gives 1.41 W/(m K) at 300 K for the conductivity that its lattice would have as a glass, which is roughly the least that it could have.", "Slack's formula gives 57 W/(m K) at 300 K, for 12 atoms in the primitive cell and a Grüneisen parameter of 1.17, which is only guessed from Poisson's ratio, 0.17. No scattering of phonons was calculated."]}, "run_times": {"this_calculation": ["The learned potential PET-OMat, finite-difference Hessian to precondition DFT's relaxation, 2 runs (12 atoms): 9 s each on 4 vCPUs (AMD EPYC).", "VASP, optB86b-vdW relaxation in a fixed cell for the elastic constants, 2 runs (12 atoms, 11×11×11 k-mesh, 2 steps): 14 to 18 min each on 16 vCPUs (AMD EPYC).", "Together these used 8.5 vCPU-hours."]}}